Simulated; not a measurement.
{"material": "Pd on InAs(110)", "family": "semiconductors under one contact", "design": {"semiconductor": "InAs", "face": "(110)", "contact": "Pd"}, "name": "Pd on InAs(110)", "semiconductor": "InAs", "semiconductor_face": "(110)", "contact": "Pd", "contact_structure": "fcc", "contact_space_group": "Fm-3m", "spin": "none, so any magnetic order is left out", "terminating_element": null, "segregated_element": null, "method": "Periodic cells of alternating semiconductor and contact, each with two interfaces and its own orientation of the contact, which takes the strain. The learned potential PET-MAD chose each cell's endings and arrangement. Our DFT code then relaxed all but the semiconductor's middle in r²SCAN (PAW, 480 eV). A barrier joins r²SCAN's Fermi level to the bulk's HSE06 band edges through the electrostatic potential in that middle, with spin–orbit coupling in the valence edge. It and the interface energy are means of the cell's two interfaces. The interface energy is against the bulk semiconductor and the strained contact, whose strain energy is the learned potential's, at the chemical potentials given, which are in the middle of any range that is left free, and against the pure element for any added atoms. That with no reservoir has each cell at the potentials that favour it least, of those that the two crystals allow. A relaxation has settled once its forces are under 0.12 eV/Å and the next step promises under 0.03 eV, or once they are under 0.35 eV/Å and two steps have gained under 0.03 eV.", "check_against_measurements": {"summary": "The calculated electron barriers were compared with 84 published values, for cleanly laid metals and a few silicides on 16 semiconductors, and their difference between two semiconductors under one contact was 0.42 eV off (root mean square), or 0.38 eV without two partly finished cases. Diamond, SiC, GaN and ZnO were then set aside, as their barriers had been 0.6 to 1.2 eV off in separate checks of changing the contact, and on the other eleven it was 0.30 eV off, against 0.58 eV for predicting none, with barriers that were 0.16 eV too low on average, and nearly 0.4 eV on ZnS, ZnTe and CdTe. The difference between two contacts on one III–V crystal was worse than predicting none, and so was that between two nitrides or other such compounds on Si or Ge. On Ge, counting a later comparison, six of the seven contacts that were calculated under 0.35 eV measure 0.49 to 0.60. The ordered alloys, InAs, GaSb, AlSb, AlP, BP, BAs, BeTe, CdSe, the polar faces of CdS, compound contacts on any of these but Si and Ge, hole barriers, interface energies and the effect of changing the face are unchecked.", "properties": {"electron barrier": {"bar": "missed, with an error in a change of 0.42 eV, against a bar of 0.40 and 1.50 for predicting no change, once two partly finished cases are counted", "least_change_taken_as_resolved": "0.45 eV"}}, "failed": {"a barrier's change between two contacts on one III–V crystal": "an error in a change of 0.22 eV, against a bar of 0.40 and 0.17 for predicting no change", "a barrier's change between two nitrides or other such compounds on Si or Ge": "an error in a change of 0.36 eV, against a bar of 0.40 and 0.26 for predicting no change"}}, "notes": ["arsenic's chemical potential is against its layers as r²SCAN relaxed them, which lie much further apart than in grey arsenic", "every interface is clean and at 0 K; the search lets the outer 3 to 4 Å of each crystal mix, which for a reactive metal can take up most or all of the contact, as that may be only 11 Å thick", "the search is short and can miss the lowest arrangement, and the barriers have no image lowering or band bending", "the k-mesh is shifted to leave out the zone's centre, so states at a band's very edge aren't sampled; a negative barrier means that the Fermi level lies in the band, and its size is rough", "VASP supplied the band edges' small steps from the k-mesh to the true extrema, and the spin–orbit shift"], "caution": "Some of these results are doubtful; see the notes after them.", "electron_barrier_eV": -0.32, "hole_barrier_eV": 0.57, "hse06_band_gap_eV": 0.25, "interface_energy_J_per_m2": -1.3, "interface_energy_with_no_reservoir_J_per_m2": -1.28, "values_are": "means over the cells", "cells_without_a_result": 0, "barrier_standard_error_eV": 0.07, "barrier_standard_error_is": "from the 0.14 eV by which such a contact's cells usually scatter", "chemical_potentials_against_the_elements_eV": {"In": -0.39, "As": -0.39, "Pd": 0.0}, "cells": [{"contact_face": "(111)", "contact_strains_percent": [2.6, -2.8], "area_angstrom2": 105.5, "formula": "As53In52Pd96", "electron_barrier_eV": -0.26, "hole_barrier_eV": 0.51, "interface_energy_J_per_m2": -1.23, "rough_electron_barriers_at_the_semiconductors_upper_and_lower_faces_from_the_field_in_its_middle_eV": [-0.14, -0.38], "depth_of_the_deepest_atom_whose_bonding_differs_from_the_bulks_angstrom": 4.3, "k_mesh": [4, 2, 1], "largest_force_eV_per_angstrom": 0.052, "relaxation_settled": true, "thickest_mixed_layer_angstrom": 7.0, "contact_atoms": 96, "contact_atoms_over_3.6_angstrom_from_the_semiconductors": 15, "structure_from_the_learned_potential": {"lattice_angstrom": [[4.319, 6.108, 0.0], [-12.957, 6.108, 0.0], [-4.002, 4.489, 39.43]], "species": ["As", "Pd", "Pd", "Pd", "Pd", "Pd", "Pd", "Pd", "Pd", "Pd", "Pd", "Pd", "Pd", "Pd", "In", "Pd", "As", "As", "In", "Pd", "In", "In", "Pd", "Pd", "Pd", "Pd", "Pd", "Pd", "As", "Pd", "Pd", "Pd", "Pd", "As", "In", "In", "As", "Pd", "Pd", "As", "Pd", "Pd", "As", "Pd", "In", "Pd", "In", "Pd", "Pd", "As", "In", "In", "In", "As", "As", "In", "As", "As", "As", "In", "As", "In", "In", "As", "In", "In", "As", "In", "As", "In", "As", "In", "As", "In", "As", "In", "As", "In", "As", "In", "As", "In", "As", "In", "As", "In", "As", "In", "As", "In", "As", "In", "As", "In", "As", "In", "As", "In", "As", "In", "As", "In", "As", "In", "As", "In", "As", "In", "As", "In", "As", "In", "As", "As", "As", "In", "As", "As", "In", "In", "In", "Pd", "Pd", "In", "As", "Pd", "As", "Pd", "Pd", "In", "Pd", "Pd", "Pd", "As", "As", "In", "Pd", "Pd", "As", "Pd", "Pd", "In", "Pd", "Pd", "Pd", "Pd", "Pd", "In", "In", "In", "Pd", "As", "Pd", "Pd", "Pd", "Pd", "Pd", "Pd", "Pd", "Pd", "Pd", "Pd", "Pd", "Pd", "Pd", "In", "As", "As", "As", "Pd", "Pd", "Pd", "Pd", "Pd", "Pd", "Pd", "Pd", "Pd", "Pd", "Pd", "Pd", "Pd", "Pd", "Pd", "Pd", "Pd", "Pd", "Pd", "Pd", "Pd", "Pd", "Pd", "Pd", "Pd", "Pd", "Pd", "Pd", "Pd", "Pd", "Pd", "Pd"], "cartesian_positions_angstrom": [[-0.886, 0.592, -17.645], [-11.448, 7.496, -17.719], [-4.13, 6.936, -17.402], [-2.16, 5.17, -16.963], [2.339, 4.064, -17.448], [-2.86, 2.202, -17.304], [-4.818, 4.342, -17.091], [-9.502, 5.464, -17.455], [-6.828, 6.177, -17.363], [-1.237, 7.798, -17.075], [-7.817, 10.943, -17.689], [-6.02, 8.906, -17.382], [-3.288, 9.516, -17.215], [-8.692, 8.188, -17.343], [0.419, 5.752, -16.669], [-0.273, 3.058, -16.616], [-8.781, 10.106, -15.72], [-8.002, 5.024, -15.531], [-3.085, 3.542, -15.105], [2.47, 6.772, -15.215], [-10.456, 6.945, -15.378], [-5.691, 7.271, -15.159], [-3.027, 7.401, -15.027], [-6.035, 3.627, -14.755], [-5.946, 10.117, -14.834], [2.021, 3.787, -14.657], [-8.249, 8.146, -14.462], [-0.148, 7.368, -14.312], [-0.137, 2.207, -14.223], [-0.66, 4.583, -14.251], [-8.221, 11.893, -14.082], [-4.293, 5.381, -13.486], [-7.148, 5.775, -13.289], [-2.014, 6.248, -13.216], [-3.87, 9.159, -13.041], [1.486, 5.625, -12.706], [-4.712, 3.103, -12.642], [-2.261, 2.245, -12.673], [-11.07, 7.862, -12.741], [-6.683, 10.795, -12.566], [-6.407, 8.386, -12.31], [-9.136, 9.948, -12.201], [-8.678, 7.361, -12.14], [-0.006, 3.444, -11.495], [-0.205, 0.602, -11.347], [-6.506, 3.99, -11.156], [-5.161, 6.424, -11.132], [-2.555, 5.303, -11.067], [-10.184, 6.178, -10.689], [-0.102, 5.548, -10.231], [-2.016, 7.74, -10.096], [2.122, 2.936, -10.0], [-2.209, 2.813, -9.977], [-8.452, 4.64, -9.766], [-8.625, 10.668, -9.672], [-6.275, 9.202, -9.716], [-4.483, 4.4, -9.494], [-10.778, 7.654, -7.678], [-2.172, 1.575, -7.619], [-8.592, 6.1, -7.577], [-6.482, 7.675, -7.566], [0.03, 6.047, -7.574], [-0.013, 0.064, -7.499], [-2.154, 7.543, -7.479], [-4.354, 6.124, -7.469], [-6.478, 9.162, -5.399], [-8.638, 4.581, -5.399], [-6.478, 3.054, -5.399], [-4.319, 4.581, -5.399], [-10.797, 9.162, -5.399], [-8.638, 10.689, -5.399], [-2.16, 3.054, -5.399], [0.0, 4.581, -5.399], [-8.638, 6.108, -3.239], [-6.478, 7.635, -3.239], [-4.319, 6.108, -3.239], [-2.16, 7.635, -3.239], [-12.957, 6.108, -3.239], [-10.797, 7.635, -3.239], [0.0, 6.108, -3.239], [-2.16, 1.527, -3.239], [-6.478, 9.162, -1.08], [-8.638, 4.581, -1.08], [-6.478, 3.054, -1.08], [-4.319, 4.581, -1.08], [2.16, 3.054, -1.08], [-8.638, 10.689, -1.08], [-2.16, 3.054, -1.08], [0.0, 4.581, -1.08], [-8.638, 6.108, 1.08], [-6.478, 7.635, 1.08], [-4.319, 6.108, 1.08], [-2.16, 7.635, 1.08], [-12.957, 6.108, 1.08], [-10.797, 7.635, 1.08], [0.0, 6.108, 1.08], [-2.16, 1.527, 1.08], [-6.478, 9.162, 3.239], [-8.638, 4.581, 3.239], [-6.478, 3.054, 3.239], [-4.319, 4.581, 3.239], [-10.797, 9.162, 3.239], [-8.638, 10.689, 3.239], [-2.16, 3.054, 3.239], [0.0, 4.581, 3.239], [-8.638, 6.108, 5.399], [-6.478, 7.635, 5.399], [-4.319, 6.108, 5.399], [-2.16, 7.635, 5.399], [-12.957, 6.108, 5.399], [-10.797, 7.635, 5.399], [0.0, 6.108, 5.399], [-2.16, 1.527, 5.399], [-0.135, 4.711, 7.619], [-8.54, 4.414, 7.434], [-2.353, 3.203, 7.531], [-8.562, 10.552, 7.524], [-4.629, 4.713, 7.634], [-10.841, 8.939, 7.741], [-2.17, 8.807, 7.769], [-6.415, 8.999, 7.619], [-5.65, 6.91, 9.153], [1.517, 5.0, 9.453], [-11.745, 5.741, 9.546], [-1.508, 1.046, 9.129], [-1.042, 6.519, 9.149], [-8.045, 6.066, 9.178], [-9.828, 7.654, 9.885], [-6.352, 4.521, 10.56], [-3.535, 5.389, 10.069], [-12.501, 8.419, 10.135], [-3.176, 8.031, 10.288], [-2.448, 2.831, 10.45], [-4.989, 2.391, 10.543], [-5.517, 8.755, 10.903], [-0.442, 4.855, 11.268], [-9.487, 5.126, 11.053], [3.3, 6.159, 11.298], [-10.061, 9.777, 11.134], [-7.347, 7.133, 11.341], [-7.664, 10.024, 11.724], [-11.796, 6.598, 12.721], [-8.045, 3.374, 12.662], [-2.836, 4.585, 12.559], [-9.578, 8.076, 12.83], [-0.607, 2.706, 12.829], [-1.328, 7.15, 12.525], [-5.42, 3.919, 13.07], [-2.966, 1.344, 12.751], [-4.002, 6.934, 13.22], [1.763, 4.626, 13.078], [-8.428, 5.867, 13.301], [-5.999, 10.493, 13.938], [-6.666, 7.506, 13.902], [-8.634, 9.793, 14.762], [0.382, 6.324, 14.985], [1.42, 2.454, 14.823], [-3.268, 3.014, 14.892], [-2.211, 5.699, 14.987], [-6.085, 2.28, 15.041], [-9.18, 6.963, 15.41], [-1.113, 0.872, 14.853], [-7.511, 4.684, 15.195], [-4.542, 8.428, 15.416], [-4.952, 5.426, 15.177], [-11.682, 5.919, 15.644], [-0.889, 3.546, 15.191], [2.263, 4.792, 15.592], [-6.957, 8.474, 16.057], [-9.058, 4.882, 17.53], [-5.446, 8.36, 17.967], [-6.335, 5.64, 17.576], [-10.897, 6.795, 17.892], [-7.425, 10.212, 17.666], [-8.205, 7.523, 17.878], [-0.802, -0.237, 17.479], [-10.156, 9.287, 17.342], [-2.744, 1.608, 17.269], [0.765, 5.038, 17.459], [0.01, 2.359, 17.246], [-4.606, 3.594, 17.243], [-1.079, 7.008, 17.286], [-1.911, 4.289, 17.285], [-7.19, 2.998, 17.489], [-3.703, 6.399, 17.33], [-10.642, 5.06, 20.005], [-7.151, 8.579, 20.138], [-8.012, 5.802, 19.923], [0.27, 0.815, 19.838], [-9.169, 10.354, 19.788], [-9.859, 7.768, 20.096], [1.898, 6.163, 19.746], [1.117, 3.422, 19.677], [-4.268, 1.976, 19.561], [-0.752, 5.422, 19.658], [-1.558, 2.713, 19.566], [-6.048, 4.015, 19.803], [-2.576, 7.452, 19.578], [-3.42, 4.69, 19.445], [-4.365, 9.303, 20.309], [-5.181, 6.672, 19.99]]}, "structure_relaxed_in_r2scan": {"lattice_angstrom": [[4.319, 6.108, 0.0], [-12.957, 6.108, 0.0], [-4.026, 4.465, 39.469]], "species": ["As", "Pd", "Pd", "Pd", "Pd", "Pd", "Pd", "Pd", "Pd", "Pd", "Pd", "Pd", "Pd", "Pd", "In", "Pd", "As", "As", "In", "Pd", "In", "In", "Pd", "Pd", "Pd", "Pd", "Pd", "Pd", "As", "Pd", "Pd", "Pd", "Pd", "As", "In", "In", "As", "Pd", "Pd", "As", "Pd", "Pd", "As", "Pd", "In", "Pd", "In", "Pd", "Pd", "As", "In", "In", "In", "As", "As", "In", "As", "As", "As", "In", "As", "In", "In", "As", "In", "In", "As", "In", "As", "In", "As", "In", "As", "In", "As", "In", "As", "In", "As", "In", "As", "In", "As", "In", "As", "In", "As", "In", "As", "In", "As", "In", "As", "In", "As", "In", "As", "In", "As", "In", "As", "In", "As", "In", "As", "In", "As", "In", "As", "In", "As", "In", "As", "As", "As", "In", "As", "As", "In", "In", "In", "Pd", "Pd", "In", "As", "Pd", "As", "Pd", "Pd", "In", "Pd", "Pd", "Pd", "As", "As", "In", "Pd", "Pd", "As", "Pd", "Pd", "In", "Pd", "Pd", "Pd", "Pd", "Pd", "In", "In", "In", "Pd", "As", "Pd", "Pd", "Pd", "Pd", "Pd", "Pd", "Pd", "Pd", "Pd", "Pd", "Pd", "Pd", "Pd", "In", "As", "As", "As", "Pd", "Pd", "Pd", "Pd", "Pd", "Pd", "Pd", "Pd", "Pd", "Pd", "Pd", "Pd", "Pd", "Pd", "Pd", "Pd", "Pd", "Pd", "Pd", "Pd", "Pd", "Pd", "Pd", "Pd", "Pd", "Pd", "Pd", "Pd", "Pd", "Pd", "Pd", "Pd"], "cartesian_positions_angstrom": [[-0.924, 0.598, -17.728], [-11.481, 7.494, -17.751], [-4.126, 6.966, -17.419], [-2.181, 5.183, -16.964], [2.313, 4.082, -17.457], [-2.868, 2.219, -17.362], [-4.8, 4.354, -17.102], [-9.516, 5.458, -17.509], [-6.835, 6.181, -17.394], [-1.233, 7.802, -17.1], [-7.853, 10.954, -17.716], [-6.036, 8.917, -17.426], [-3.276, 9.544, -17.262], [-8.723, 8.186, -17.383], [0.384, 5.751, -16.601], [-0.289, 3.07, -16.612], [-8.777, 10.073, -15.738], [-8.024, 5.037, -15.56], [-3.065, 3.504, -15.12], [2.468, 6.796, -15.272], [-10.481, 6.923, -15.414], [-5.703, 7.321, -15.198], [-3.014, 7.415, -15.051], [-6.019, 3.633, -14.783], [-6.038, 10.118, -14.893], [2.026, 3.787, -14.655], [-8.311, 8.11, -14.447], [-0.136, 7.356, -14.255], [-0.127, 2.208, -14.231], [-0.661, 4.569, -14.18], [-8.251, 11.906, -14.116], [-4.3, 5.411, -13.578], [-7.14, 5.78, -13.311], [-2.044, 6.268, -13.218], [-3.846, 9.15, -13.069], [1.515, 5.63, -12.71], [-4.73, 3.156, -12.663], [-2.266, 2.237, -12.652], [-11.038, 7.868, -12.761], [-6.729, 10.788, -12.606], [-6.355, 8.384, -12.365], [-9.193, 9.974, -12.205], [-8.622, 7.389, -12.094], [-0.001, 3.432, -11.453], [-0.178, 0.616, -11.352], [-6.531, 3.99, -11.14], [-5.134, 6.399, -11.163], [-2.538, 5.266, -11.071], [-10.172, 6.145, -10.766], [-0.084, 5.539, -10.195], [-2.042, 7.72, -10.137], [2.155, 2.892, -10.017], [-2.212, 2.791, -9.968], [-8.482, 4.622, -9.747], [-8.602, 10.68, -9.663], [-6.29, 9.156, -9.755], [-4.497, 4.392, -9.478], [-10.762, 7.663, -7.649], [-2.167, 1.575, -7.599], [-8.582, 6.095, -7.572], [-6.473, 7.671, -7.55], [0.026, 6.049, -7.572], [0.0, 0.062, -7.51], [-2.151, 7.552, -7.491], [-4.345, 6.115, -7.483], [-6.478, 9.162, -5.399], [-8.638, 4.581, -5.399], [-6.478, 3.054, -5.399], [-4.319, 4.581, -5.399], [-10.797, 9.162, -5.399], [-8.638, 10.689, -5.399], [-2.16, 3.054, -5.399], [0.0, 4.581, -5.399], [-8.638, 6.108, -3.239], [-6.478, 7.635, -3.239], [-4.319, 6.108, -3.239], [-2.16, 7.635, -3.239], [-12.957, 6.108, -3.239], [-10.797, 7.635, -3.239], [0.0, 6.108, -3.239], [-2.16, 1.527, -3.239], [-6.478, 9.162, -1.08], [-8.638, 4.581, -1.08], [-6.478, 3.054, -1.08], [-4.319, 4.581, -1.08], [2.16, 3.054, -1.08], [-8.638, 10.689, -1.08], [-2.16, 3.054, -1.08], [0.0, 4.581, -1.08], [-8.638, 6.108, 1.08], [-6.478, 7.635, 1.08], [-4.319, 6.108, 1.08], [-2.16, 7.635, 1.08], [-12.957, 6.108, 1.08], [-10.797, 7.635, 1.08], [0.0, 6.108, 1.08], [-2.16, 1.527, 1.08], [-6.478, 9.162, 3.239], [-8.638, 4.581, 3.239], [-6.478, 3.054, 3.239], [-4.319, 4.581, 3.239], [-10.797, 9.162, 3.239], [-8.638, 10.689, 3.239], [-2.16, 3.054, 3.239], [0.0, 4.581, 3.239], [-8.638, 6.108, 5.399], [-6.478, 7.635, 5.399], [-4.319, 6.108, 5.399], [-2.16, 7.635, 5.399], [-12.957, 6.108, 5.399], [-10.797, 7.635, 5.399], [0.0, 6.108, 5.399], [-2.16, 1.527, 5.399], [-0.137, 4.73, 7.599], [-8.529, 4.405, 7.408], [-2.337, 3.195, 7.569], [-8.503, 10.555, 7.526], [-4.606, 4.715, 7.614], [-10.829, 8.979, 7.742], [-2.138, 8.84, 7.766], [-6.399, 8.972, 7.653], [-5.664, 6.866, 9.166], [1.5, 4.973, 9.457], [-11.781, 5.783, 9.58], [-1.497, 1.044, 9.125], [-1.077, 6.535, 9.13], [-8.051, 6.008, 9.196], [-9.824, 7.642, 9.854], [-6.34, 4.498, 10.605], [-3.532, 5.404, 10.087], [-12.511, 8.452, 10.175], [-3.207, 8.072, 10.203], [-2.486, 2.83, 10.432], [-5.021, 2.36, 10.595], [-5.548, 8.691, 10.972], [-0.5, 4.849, 11.252], [-9.523, 5.103, 11.061], [3.278, 6.145, 11.329], [-10.118, 9.763, 11.154], [-7.392, 7.073, 11.361], [-7.706, 10.001, 11.629], [-11.818, 6.554, 12.752], [-8.076, 3.34, 12.672], [-2.865, 4.565, 12.579], [-9.612, 8.061, 12.814], [-0.601, 2.697, 12.827], [-1.32, 7.105, 12.587], [-5.451, 3.887, 13.092], [-2.963, 1.349, 12.753], [-3.987, 6.918, 13.269], [1.676, 4.597, 13.078], [-8.445, 5.873, 13.322], [-6.037, 10.5, 13.893], [-6.664, 7.521, 13.909], [-8.662, 9.73, 14.801], [0.4, 6.348, 15.0], [1.409, 2.417, 14.845], [-3.31, 3.003, 14.906], [-2.168, 5.669, 14.993], [-6.082, 2.264, 15.081], [-9.223, 6.943, 15.412], [-1.125, 0.872, 14.873], [-7.494, 4.698, 15.195], [-4.534, 8.452, 15.422], [-4.923, 5.381, 15.183], [-11.698, 5.877, 15.668], [-0.926, 3.455, 15.225], [2.242, 4.788, 15.601], [-6.907, 8.512, 16.062], [-9.039, 4.892, 17.528], [-5.442, 8.386, 17.993], [-6.334, 5.639, 17.566], [-10.87, 6.795, 17.897], [-7.409, 10.219, 17.709], [-8.177, 7.535, 17.845], [-0.797, -0.234, 17.487], [-10.159, 9.297, 17.368], [-2.731, 1.635, 17.288], [0.79, 5.072, 17.482], [0.025, 2.361, 17.286], [-4.611, 3.593, 17.266], [-1.082, 7.003, 17.304], [-1.893, 4.302, 17.297], [-7.191, 2.998, 17.494], [-3.72, 6.406, 17.331], [-10.64, 5.062, 20.032], [-7.143, 8.571, 20.147], [-8.019, 5.789, 19.903], [0.277, 0.814, 19.839], [-9.155, 10.349, 19.808], [-9.842, 7.771, 20.107], [1.908, 6.154, 19.757], [1.124, 3.417, 19.677], [-4.27, 1.957, 19.562], [-0.759, 5.412, 19.665], [-1.569, 2.71, 19.578], [-6.054, 3.99, 19.784], [-2.594, 7.454, 19.593], [-3.427, 4.674, 19.428], [-4.365, 9.299, 20.388], [-5.183, 6.664, 19.968]]}}, {"contact_face": "(110)", "contact_strains_percent": [-4.3, -4.3], "area_angstrom2": 79.1, "formula": "As42In43Pd67", "electron_barrier_eV": -0.36, "hole_barrier_eV": 0.61, "interface_energy_J_per_m2": -1.47, "k_mesh": [4, 4, 1], "largest_force_eV_per_angstrom": 0.084, "relaxation_settled": true, "thickest_mixed_layer_angstrom": 7.3, "contact_atoms": 67, "contact_atoms_over_3.6_angstrom_from_the_semiconductors": 2, "structure_from_the_learned_potential": {"lattice_angstrom": [[4.319, 6.108, 0.0], [-8.638, 6.108, 0.0], [1.042, 1.319, 40.875]], "species": ["As", "Pd", "Pd", "Pd", "Pd", "Pd", "Pd", "As", "Pd", "As", "Pd", "In", "Pd", "Pd", "As", "Pd", "Pd", "In", "Pd", "Pd", "Pd", "In", "Pd", "As", "Pd", "Pd", "In", "As", "Pd", "In", "Pd", "In", "In", "Pd", "As", "In", "In", "As", "In", "As", "In", "As", "As", "As", "In", "In", "In", "As", "In", "As", "In", "As", "In", "As", "In", "As", "In", "As", "In", "As", "In", "As", "In", "As", "In", "As", "In", "As", "In", "As", "In", "As", "In", "As", "In", "As", "In", "As", "In", "As", "In", "As", "In", "In", "As", "In", "As", "As", "In", "As", "As", "As", "In", "In", "Pd", "Pd", "Pd", "Pd", "In", "Pd", "Pd", "As", "In", "Pd", "As", "Pd", "In", "Pd", "As", "Pd", "Pd", "Pd", "In", "Pd", "As", "Pd", "Pd", "In", "Pd", "Pd", "In", "Pd", "Pd", "Pd", "Pd", "Pd", "As", "As", "Pd", "Pd", "Pd", "Pd", "Pd", "Pd", "Pd", "Pd", "Pd", "Pd", "Pd", "Pd", "Pd", "Pd", "Pd", "Pd", "Pd", "Pd", "Pd", "Pd", "Pd", "Pd", "Pd", "Pd"], "cartesian_positions_angstrom": [[0.61, 5.972, -17.509], [-5.816, 5.852, -18.04], [-1.815, 2.869, -17.526], [0.471, 1.338, -17.709], [-2.929, 9.293, -16.879], [2.709, 4.865, -16.754], [-3.194, 4.977, -16.592], [-0.45, 9.391, -17.296], [-1.3, 7.14, -16.366], [-3.511, 11.58, -16.426], [1.438, 7.334, -15.554], [-4.478, 7.311, -15.893], [-0.45, 4.568, -15.623], [1.807, 2.562, -15.546], [-0.618, 2.127, -15.521], [-5.728, 4.943, -15.143], [-4.457, 9.913, -14.663], [1.98, 5.161, -14.139], [-2.196, 8.501, -14.119], [-3.098, 5.825, -14.014], [-8.003, 6.495, -14.079], [-3.839, 3.215, -14.008], [-0.392, 6.483, -13.576], [-0.39, 3.725, -13.214], [-1.818, 1.575, -12.661], [-6.705, 8.648, -12.7], [-5.536, 6.046, -12.713], [-4.206, 8.796, -12.569], [-5.237, 10.921, -11.899], [-2.278, 7.092, -11.658], [-2.179, 4.444, -11.678], [0.881, 6.058, -11.27], [0.468, 0.832, -11.245], [-0.1, 8.69, -11.373], [-4.366, 4.994, -10.379], [-2.079, 2.446, -9.954], [2.045, 3.055, -9.893], [-4.274, 10.698, -9.593], [-2.09, 9.23, -9.628], [-0.21, 4.467, -9.53], [-4.349, 6.042, -7.688], [-6.44, 7.674, -7.632], [-2.197, 7.633, -7.537], [2.122, 7.58, -7.54], [-8.602, 6.178, -7.466], [-0.076, 6.114, -7.485], [-2.16, 9.162, -5.399], [-4.319, 4.581, -5.399], [-6.478, 9.162, -5.399], [-4.319, 10.689, -5.399], [-2.16, 3.054, -5.399], [0.0, 4.581, -5.399], [-4.319, 6.108, -3.239], [-2.16, 7.635, -3.239], [-8.638, 6.108, -3.239], [-6.478, 7.635, -3.239], [0.0, 6.108, -3.239], [-2.16, 1.527, -3.239], [-2.16, 9.162, -1.08], [-4.319, 4.581, -1.08], [-6.478, 9.162, -1.08], [-4.319, 10.689, -1.08], [-2.16, 3.054, -1.08], [0.0, 4.581, -1.08], [-4.319, 6.108, 1.08], [-2.16, 7.635, 1.08], [-8.638, 6.108, 1.08], [-6.478, 7.635, 1.08], [0.0, 6.108, 1.08], [-2.16, 1.527, 1.08], [-2.16, 9.162, 3.239], [-4.319, 4.581, 3.239], [-6.478, 9.162, 3.239], [-4.319, 10.689, 3.239], [-2.16, 3.054, 3.239], [0.0, 4.581, 3.239], [-4.319, 6.108, 5.399], [-2.16, 7.635, 5.399], [-8.638, 6.108, 5.399], [-6.478, 7.635, 5.399], [0.0, 6.108, 5.399], [-2.16, 1.527, 5.399], [-2.209, 9.25, 7.382], [-2.151, 3.16, 7.463], [-4.36, 4.638, 7.596], [2.142, 3.026, 7.564], [-4.361, 10.696, 7.67], [0.033, 4.636, 7.596], [0.105, 6.16, 9.76], [-2.192, 1.813, 9.719], [-6.863, 7.827, 9.917], [-1.827, 8.03, 9.678], [-4.604, 5.37, 10.154], [-3.867, 10.878, 10.31], [-0.298, 1.251, 11.081], [-6.208, 9.646, 11.358], [-2.425, 6.422, 11.388], [-1.848, 9.484, 11.601], [-2.305, 3.738, 11.547], [0.09, 5.066, 12.236], [-6.39, 6.327, 11.909], [2.468, 5.891, 12.308], [-4.3, 7.986, 12.504], [-4.201, 10.652, 13.078], [-0.671, 7.256, 13.058], [-0.943, 2.572, 13.553], [1.577, 3.336, 13.925], [0.327, 9.427, 13.582], [-6.087, 4.684, 13.846], [-2.239, 5.469, 14.024], [1.44, 6.671, 14.397], [-5.999, 7.028, 14.742], [4.208, 6.466, 15.031], [-3.278, 9.72, 15.572], [-3.49, 7.262, 15.306], [-1.034, 7.748, 15.414], [-5.952, 10.586, 16.024], [-2.33, 3.057, 15.75], [-4.924, 4.411, 16.081], [0.509, 2.65, 16.366], [0.207, 5.669, 16.661], [2.77, 6.882, 17.426], [-2.468, 5.566, 16.809], [-4.816, 6.951, 17.327], [-3.218, 11.964, 17.373], [0.441, 8.336, 17.727], [-1.539, 10.382, 18.36], [-6.564, 8.364, 18.213], [-1.067, 6.11, 19.163], [-1.384, 3.53, 18.265], [-2.347, 8.192, 17.768], [-3.641, 4.79, 19.18], [-4.594, 9.687, 18.202], [-6.074, 6.367, 19.698], [1.403, 4.576, 18.704], [0.144, 1.708, 19.438], [-2.543, 5.666, 21.58], [-0.825, 8.581, 20.088], [-3.641, 7.494, 20.047], [-3.036, 10.06, 20.356], [-6.028, 8.956, 20.66], [-5.08, 11.584, 20.185], [-0.264, 4.104, 20.763], [1.526, 7.13, 19.918], [-5.092, 4.715, 21.564], [-2.29, 8.379, 22.395], [-7.354, 6.187, 22.017], [-4.465, 9.94, 22.742], [-0.788, 1.686, 21.916], [1.872, 5.13, 22.244], [-3.029, 3.037, 21.785], [-0.237, 6.724, 22.019]]}, "structure_relaxed_in_r2scan": {"lattice_angstrom": [[4.319, 6.108, 0.0], [-8.638, 6.108, 0.0], [1.024, 1.373, 40.889]], "species": ["As", "Pd", "Pd", "Pd", "Pd", "Pd", "Pd", "As", "Pd", "As", "Pd", "In", "Pd", "Pd", "As", "Pd", "Pd", "In", "Pd", "Pd", "Pd", "In", "Pd", "As", "Pd", "Pd", "In", "As", "Pd", "In", "Pd", "In", "In", "Pd", "As", "In", "In", "As", "In", "As", "In", "As", "As", "As", "In", "In", "In", "As", "In", "As", "In", "As", "In", "As", "In", "As", "In", "As", "In", "As", "In", "As", "In", "As", "In", "As", "In", "As", "In", "As", "In", "As", "In", "As", "In", "As", "In", "As", "In", "As", "In", "As", "In", "In", "As", "In", "As", "As", "In", "As", "As", "As", "In", "In", "Pd", "Pd", "Pd", "Pd", "In", "Pd", "Pd", "As", "In", "Pd", "As", "Pd", "In", "Pd", "As", "Pd", "Pd", "Pd", "In", "Pd", "As", "Pd", "Pd", "In", "Pd", "Pd", "In", "Pd", "Pd", "Pd", "Pd", "Pd", "As", "As", "Pd", "Pd", "Pd", "Pd", "Pd", "Pd", "Pd", "Pd", "Pd", "Pd", "Pd", "Pd", "Pd", "Pd", "Pd", "Pd", "Pd", "Pd", "Pd", "Pd", "Pd", "Pd", "Pd", "Pd"], "cartesian_positions_angstrom": [[0.639, 5.977, -17.546], [-5.843, 5.827, -18.058], [-1.9, 2.775, -17.567], [0.485, 1.363, -17.747], [-2.842, 9.272, -16.863], [2.681, 4.831, -16.74], [-3.214, 4.912, -16.547], [-0.371, 9.303, -17.334], [-1.302, 7.064, -16.361], [-3.542, 11.554, -16.492], [1.406, 7.341, -15.514], [-4.439, 7.3, -15.924], [-0.34, 4.487, -15.748], [1.835, 2.477, -15.522], [-0.612, 2.077, -15.597], [-5.789, 5.041, -15.133], [-4.433, 9.89, -14.671], [2.004, 5.153, -14.143], [-2.173, 8.494, -14.152], [-3.199, 5.846, -13.967], [-8.119, 6.493, -14.034], [-3.895, 3.249, -14.012], [-0.448, 6.372, -13.601], [-0.418, 3.746, -13.275], [-1.853, 1.601, -12.692], [-6.755, 8.697, -12.688], [-5.616, 6.102, -12.697], [-4.222, 8.738, -12.579], [-5.252, 10.93, -11.906], [-2.219, 7.162, -11.66], [-2.145, 4.508, -11.682], [0.848, 6.082, -11.295], [0.396, 0.877, -11.228], [-0.02, 8.75, -11.335], [-4.357, 5.07, -10.372], [-1.992, 2.469, -9.969], [2.084, 3.024, -9.893], [-4.252, 10.658, -9.584], [-2.027, 9.246, -9.61], [-0.157, 4.484, -9.512], [-4.347, 6.028, -7.722], [-6.439, 7.669, -7.607], [-2.205, 7.64, -7.514], [2.132, 7.604, -7.535], [-8.606, 6.162, -7.496], [-0.069, 6.141, -7.487], [-2.16, 9.162, -5.399], [-4.319, 4.581, -5.399], [-6.478, 9.162, -5.399], [-4.319, 10.689, -5.399], [-2.16, 3.054, -5.399], [0.0, 4.581, -5.399], [-4.319, 6.108, -3.239], [-2.16, 7.635, -3.239], [-8.638, 6.108, -3.239], [-6.478, 7.635, -3.239], [0.0, 6.108, -3.239], [-2.16, 1.527, -3.239], [-2.16, 9.162, -1.08], [-4.319, 4.581, -1.08], [-6.478, 9.162, -1.08], [-4.319, 10.689, -1.08], [-2.16, 3.054, -1.08], [0.0, 4.581, -1.08], [-4.319, 6.108, 1.08], [-2.16, 7.635, 1.08], [-8.638, 6.108, 1.08], [-6.478, 7.635, 1.08], [0.0, 6.108, 1.08], [-2.16, 1.527, 1.08], [-2.16, 9.162, 3.239], [-4.319, 4.581, 3.239], [-6.478, 9.162, 3.239], [-4.319, 10.689, 3.239], [-2.16, 3.054, 3.239], [0.0, 4.581, 3.239], [-4.319, 6.108, 5.399], [-2.16, 7.635, 5.399], [-8.638, 6.108, 5.399], [-6.478, 7.635, 5.399], [0.0, 6.108, 5.399], [-2.16, 1.527, 5.399], [-2.254, 9.251, 7.39], [-2.154, 3.17, 7.476], [-4.381, 4.617, 7.575], [2.144, 3.005, 7.608], [-4.384, 10.733, 7.66], [0.036, 4.644, 7.594], [0.103, 6.208, 9.78], [-2.154, 1.799, 9.71], [-6.785, 7.849, 9.955], [-1.882, 8.029, 9.677], [-4.598, 5.335, 10.166], [-3.842, 10.825, 10.318], [-0.248, 1.202, 11.063], [-6.214, 9.778, 11.317], [-2.467, 6.434, 11.434], [-1.835, 9.459, 11.652], [-2.267, 3.73, 11.542], [0.082, 5.107, 12.249], [-6.39, 6.279, 11.902], [2.493, 5.95, 12.373], [-4.397, 8.033, 12.485], [-4.171, 10.688, 13.095], [-0.66, 7.336, 13.023], [-0.942, 2.545, 13.558], [1.542, 3.394, 13.912], [0.36, 9.476, 13.615], [-6.09, 4.69, 13.878], [-2.132, 5.426, 14.02], [1.429, 6.687, 14.476], [-6.035, 7.09, 14.722], [4.209, 6.462, 15.041], [-3.299, 9.642, 15.57], [-3.501, 7.181, 15.261], [-1.051, 7.733, 15.406], [-5.952, 10.59, 16.033], [-2.316, 3.05, 15.775], [-4.993, 4.392, 16.117], [0.501, 2.65, 16.359], [0.201, 5.692, 16.712], [2.781, 6.902, 17.43], [-2.48, 5.527, 16.801], [-4.798, 6.929, 17.312], [-3.221, 11.941, 17.361], [0.438, 8.35, 17.732], [-1.566, 10.346, 18.408], [-6.54, 8.328, 18.178], [-1.096, 6.08, 19.178], [-1.386, 3.524, 18.301], [-2.323, 8.152, 17.762], [-3.663, 4.785, 19.191], [-4.563, 9.638, 18.186], [-6.082, 6.356, 19.693], [1.436, 4.526, 18.67], [0.188, 1.734, 19.427], [-2.546, 5.684, 21.58], [-0.841, 8.552, 20.105], [-3.646, 7.476, 20.047], [-3.056, 10.043, 20.386], [-5.985, 8.965, 20.66], [-5.052, 11.6, 20.071], [-0.192, 4.123, 20.782], [1.481, 7.07, 19.905], [-5.095, 4.717, 21.566], [-2.302, 8.387, 22.431], [-7.368, 6.164, 22.032], [-4.462, 9.966, 22.753], [-0.785, 1.662, 21.877], [1.929, 5.211, 22.154], [-3.009, 3.042, 21.68], [-0.249, 6.744, 22.076]]}}, {"contact_face": "(100)", "contact_strains_percent": [3.8, -4.9], "area_angstrom2": 105.5, "formula": "As56In57Pd101", "electron_barrier_eV": -0.26, "hole_barrier_eV": 0.51, "interface_energy_J_per_m2": -1.14, "rough_electron_barriers_at_the_semiconductors_upper_and_lower_faces_from_the_field_in_its_middle_eV": [-0.32, -0.21], "depth_of_the_deepest_atom_whose_bonding_differs_from_the_bulks_angstrom": 4.4, "k_mesh": [4, 2, 1], "largest_force_eV_per_angstrom": 0.078, "relaxation_settled": true, "thickest_mixed_layer_angstrom": 7.6, "contact_atoms": 101, "contact_atoms_over_3.6_angstrom_from_the_semiconductors": 20, "structure_from_the_learned_potential": {"lattice_angstrom": [[4.319, 6.108, 0.0], [-12.957, 6.108, 0.0], [-1.827, 2.574, 42.48]], "species": ["As", "Pd", "Pd", "Pd", "Pd", "Pd", "Pd", "Pd", "Pd", "Pd", "Pd", "Pd", "Pd", "As", "Pd", "As", "As", "In", "Pd", "In", "Pd", "In", "Pd", "Pd", "Pd", "Pd", "Pd", "Pd", "Pd", "Pd", "In", "Pd", "In", "Pd", "As", "As", "Pd", "In", "Pd", "In", "Pd", "In", "Pd", "As", "As", "Pd", "As", "In", "In", "As", "As", "In", "As", "In", "In", "As", "In", "As", "As", "In", "As", "In", "In", "As", "In", "As", "In", "As", "In", "As", "In", "As", "In", "As", "In", "As", "In", "As", "In", "As", "In", "As", "In", "As", "In", "As", "In", "As", "In", "As", "In", "As", "In", "As", "In", "As", "In", "As", "In", "As", "In", "As", "In", "As", "In", "As", "In", "As", "In", "As", "In", "As", "In", "As", "In", "As", "In", "As", "In", "As", "As", "As", "In", "In", "In", "As", "Pd", "In", "As", "Pd", "In", "In", "As", "Pd", "Pd", "Pd", "Pd", "In", "Pd", "As", "Pd", "Pd", "Pd", "Pd", "As", "Pd", "In", "Pd", "Pd", "In", "Pd", "Pd", "Pd", "As", "In", "As", "In", "Pd", "Pd", "Pd", "Pd", "Pd", "Pd", "Pd", "Pd", "Pd", "Pd", "Pd", "Pd", "In", "As", "As", "Pd", "Pd", "Pd", "Pd", "Pd", "Pd", "Pd", "Pd", "Pd", "Pd", "Pd", "Pd", "Pd", "Pd", "Pd", "Pd", "Pd", "Pd", "Pd", "Pd", "Pd", "Pd", "Pd", "Pd", "Pd", "Pd", "Pd", "Pd", "Pd", "Pd", "Pd", "Pd", "Pd", "Pd", "Pd", "Pd", "Pd", "Pd", "Pd", "Pd", "Pd", "Pd"], "cartesian_positions_angstrom": [[-6.501, 8.474, -17.968], [-0.139, 6.835, -17.344], [-1.535, 1.113, -17.228], [3.108, 4.508, -17.208], [-2.133, 3.763, -17.2], [1.328, 1.429, -17.157], [-4.784, 3.464, -17.111], [-8.808, 5.503, -17.095], [0.476, 4.149, -17.116], [-8.833, 8.174, -17.133], [-3.063, 6.316, -17.051], [-5.917, 6.081, -17.096], [-7.039, 10.806, -17.169], [-7.088, 3.878, -16.856], [-4.637, 8.55, -16.39], [-3.213, 2.03, -15.767], [0.058, -0.117, -15.811], [-1.072, 5.561, -15.286], [2.001, 5.824, -14.784], [1.771, 3.021, -15.068], [-2.096, 8.244, -15.136], [-7.06, 7.779, -15.003], [-9.591, 6.951, -14.777], [-3.25, 4.14, -14.587], [-7.406, 5.038, -14.697], [-5.888, 10.415, -14.711], [-8.68, 9.926, -14.548], [-0.923, 2.458, -14.552], [-4.794, 6.369, -14.612], [-12.06, 6.436, -13.619], [-4.19, 8.792, -13.421], [-4.14, 1.483, -13.52], [-5.521, 3.954, -13.142], [-2.617, 6.456, -12.923], [0.826, 5.185, -12.727], [-1.589, 4.118, -12.73], [1.143, 2.727, -12.364], [-9.331, 7.863, -12.27], [-8.797, 5.235, -12.301], [-7.036, 10.354, -12.267], [-6.574, 7.625, -12.194], [-1.091, 1.261, -12.013], [3.166, 4.706, -11.957], [-1.201, 7.734, -11.458], [-4.691, 6.075, -11.663], [0.921, 6.645, -10.788], [-8.744, 4.546, -9.933], [-2.252, 3.07, -9.86], [-6.399, 8.806, -9.722], [-0.014, 4.616, -9.614], [-8.524, 10.561, -9.744], [2.116, 3.064, -9.753], [-4.31, 4.737, -9.597], [-6.506, 3.259, -9.533], [-8.706, 5.992, -7.656], [-2.129, 1.558, -7.629], [-8.624, 12.197, -7.616], [-10.79, 7.616, -7.61], [-2.116, 7.672, -7.528], [0.039, 6.151, -7.5], [-6.529, 7.518, -7.484], [-4.27, 6.21, -7.429], [-6.478, 9.162, -5.399], [-8.638, 4.581, -5.399], [-6.478, 3.054, -5.399], [-4.319, 4.581, -5.399], [-10.797, 9.162, -5.399], [-8.638, 10.689, -5.399], [-2.16, 3.054, -5.399], [0.0, 4.581, -5.399], [-8.638, 6.108, -3.239], [-6.478, 7.635, -3.239], [-4.319, 6.108, -3.239], [-2.16, 7.635, -3.239], [-12.957, 6.108, -3.239], [-10.797, 7.635, -3.239], [0.0, 6.108, -3.239], [-2.16, 1.527, -3.239], [-6.478, 9.162, -1.08], [-8.638, 4.581, -1.08], [-6.478, 3.054, -1.08], [-4.319, 4.581, -1.08], [2.16, 3.054, -1.08], [-8.638, 10.689, -1.08], [-2.16, 3.054, -1.08], [0.0, 4.581, -1.08], [-8.638, 6.108, 1.08], [-6.478, 7.635, 1.08], [-4.319, 6.108, 1.08], [-2.16, 7.635, 1.08], [-12.957, 6.108, 1.08], [-10.797, 7.635, 1.08], [0.0, 6.108, 1.08], [-2.16, 1.527, 1.08], [-6.478, 9.162, 3.239], [-8.638, 4.581, 3.239], [-6.478, 3.054, 3.239], [-4.319, 4.581, 3.239], [-10.797, 9.162, 3.239], [-8.638, 10.689, 3.239], [-2.16, 3.054, 3.239], [0.0, 4.581, 3.239], [-8.638, 6.108, 5.399], [-6.478, 7.635, 5.399], [-4.319, 6.108, 5.399], [-2.16, 7.635, 5.399], [-12.957, 6.108, 5.399], [-10.797, 7.635, 5.399], [0.0, 6.108, 5.399], [-2.16, 1.527, 5.399], [-6.514, 9.255, 7.448], [-8.634, 4.539, 7.489], [-2.234, 3.104, 7.494], [0.009, 4.471, 7.508], [-2.131, 9.147, 7.541], [-8.666, 10.736, 7.614], [-10.784, 9.109, 7.625], [-4.368, 4.653, 7.676], [-8.691, 6.108, 9.566], [-6.575, 7.701, 9.569], [-2.092, 7.498, 9.605], [-2.362, 1.457, 9.625], [0.029, 0.192, 9.671], [-0.076, 5.694, 9.809], [-4.41, 6.258, 9.908], [-10.707, 7.834, 10.069], [-2.997, 3.969, 10.196], [-5.088, 2.765, 11.386], [-7.894, 4.363, 11.527], [1.089, 4.098, 11.882], [-1.181, 2.722, 11.883], [-7.173, 8.687, 11.894], [3.336, 5.298, 12.037], [-1.404, 5.443, 12.156], [1.167, 6.91, 12.142], [-5.616, 5.488, 12.183], [-11.921, 7.317, 12.209], [-9.594, 6.034, 12.858], [-9.686, 8.815, 12.861], [-3.515, 6.098, 13.235], [-3.36, 3.441, 13.334], [-5.068, 9.451, 13.325], [-7.754, 10.806, 13.446], [-6.627, 3.349, 13.483], [0.431, 5.433, 13.953], [-1.012, 0.827, 14.047], [-6.204, 7.138, 14.398], [0.928, 3.054, 14.653], [-1.872, 5.34, 14.973], [-0.619, 8.132, 15.048], [-4.93, 4.931, 15.11], [-3.486, 7.686, 15.117], [-8.793, 7.235, 15.169], [-9.458, 9.688, 15.215], [-11.501, 6.492, 15.324], [-1.607, 2.892, 15.291], [-8.12, 4.431, 15.468], [-6.748, 9.459, 15.606], [1.856, 5.344, 16.048], [-3.372, 3.428, 16.956], [-6.825, 6.188, 17.034], [-0.434, 1.408, 16.958], [-10.561, 8.415, 17.048], [-6.27, 3.347, 17.136], [-8.448, 10.943, 17.128], [-0.515, 4.135, 17.099], [-1.242, 6.784, 17.225], [-9.843, 5.486, 17.18], [-4.753, 8.83, 17.354], [-4.007, 6.189, 17.302], [1.344, 7.107, 17.723], [-7.438, 8.51, 17.819], [-1.789, 2.585, 19.167], [0.274, 5.6, 19.263], [-2.43, 5.16, 19.202], [-5.223, 4.778, 19.216], [-0.265, 8.322, 19.246], [-2.994, 7.858, 19.242], [-5.839, 7.372, 19.367], [-8.701, 6.919, 19.155], [-7.933, 4.39, 19.196], [-6.412, 10.092, 19.277], [-9.27, 9.522, 19.255], [0.911, 3.037, 19.155], [-11.546, 6.55, 19.043], [3.026, 5.992, 19.166], [-3.499, 3.693, 21.256], [-1.367, 6.733, 21.231], [-4.104, 6.302, 21.222], [-6.927, 5.836, 21.297], [-6.26, 3.264, 21.281], [-4.693, 8.959, 21.25], [-7.558, 8.454, 21.258], [-10.397, 7.961, 21.132], [-9.658, 5.432, 21.258], [-8.132, 11.103, 21.191], [1.961, 4.493, 21.175], [-0.78, 4.082, 21.24], [-0.161, 1.486, 21.154], [1.387, 7.182, 21.21], [-5.128, 4.821, 23.23], [-3.044, 7.821, 23.238], [-5.78, 7.44, 23.222], [-8.592, 6.903, 23.293], [-8.018, 4.319, 23.333], [-6.428, 9.999, 23.298], [-9.362, 9.441, 23.112], [0.902, 2.996, 23.216], [-11.364, 6.533, 23.213], [3.005, 6.066, 23.068], [0.316, 5.608, 23.239], [-2.359, 5.218, 23.252], [-1.816, 2.565, 23.257], [-0.272, 8.238, 23.237]]}, "structure_relaxed_in_r2scan": {"lattice_angstrom": [[4.319, 6.108, 0.0], [-12.957, 6.108, 0.0], [-1.817, 2.571, 42.522]], "species": ["As", "Pd", "Pd", "Pd", "Pd", "Pd", "Pd", "Pd", "Pd", "Pd", "Pd", "Pd", "Pd", "As", "Pd", "As", "As", "In", "Pd", "In", "Pd", "In", "Pd", "Pd", "Pd", "Pd", "Pd", "Pd", "Pd", "Pd", "In", "Pd", "In", "Pd", "As", "As", "Pd", "In", "Pd", "In", "Pd", "In", "Pd", "As", "As", "Pd", "As", "In", "In", "As", "As", "In", "As", "In", "In", "As", "In", "As", "As", "In", "As", "In", "In", "As", "In", "As", "In", "As", "In", "As", "In", "As", "In", "As", "In", "As", "In", "As", "In", "As", "In", "As", "In", "As", "In", "As", "In", "As", "In", "As", "In", "As", "In", "As", "In", "As", "In", "As", "In", "As", "In", "As", "In", "As", "In", "As", "In", "As", "In", "As", "In", "As", "In", "As", "In", "As", "In", "As", "In", "As", "As", "As", "In", "In", "In", "As", "Pd", "In", "As", "Pd", "In", "In", "As", "Pd", "Pd", "Pd", "Pd", "In", "Pd", "As", "Pd", "Pd", "Pd", "Pd", "As", "Pd", "In", "Pd", "Pd", "In", "Pd", "Pd", "Pd", "As", "In", "As", "In", "Pd", "Pd", "Pd", "Pd", "Pd", "Pd", "Pd", "Pd", "Pd", "Pd", "Pd", "Pd", "In", "As", "As", "Pd", "Pd", "Pd", "Pd", "Pd", "Pd", "Pd", "Pd", "Pd", "Pd", "Pd", "Pd", "Pd", "Pd", "Pd", "Pd", "Pd", "Pd", "Pd", "Pd", "Pd", "Pd", "Pd", "Pd", "Pd", "Pd", "Pd", "Pd", "Pd", "Pd", "Pd", "Pd", "Pd", "Pd", "Pd", "Pd", "Pd", "Pd", "Pd", "Pd", "Pd", "Pd"], "cartesian_positions_angstrom": [[-6.49, 8.465, -17.982], [-0.164, 6.832, -17.358], [-1.548, 1.103, -17.223], [3.117, 4.492, -17.222], [-2.135, 3.768, -17.215], [1.317, 1.422, -17.176], [-4.796, 3.487, -17.131], [-8.8, 5.502, -17.116], [0.472, 4.162, -17.102], [-8.856, 8.157, -17.156], [-3.075, 6.313, -17.07], [-5.925, 6.074, -17.048], [-7.022, 10.808, -17.18], [-7.114, 3.845, -16.914], [-4.638, 8.497, -16.365], [-3.242, 2.026, -15.786], [0.05, -0.133, -15.828], [-1.097, 5.569, -15.29], [1.992, 5.798, -14.788], [1.761, 2.997, -15.099], [-2.087, 8.26, -15.178], [-7.068, 7.791, -15.023], [-9.565, 6.936, -14.799], [-3.263, 4.135, -14.581], [-7.446, 4.99, -14.71], [-5.914, 10.421, -14.721], [-8.712, 9.896, -14.559], [-0.928, 2.446, -14.535], [-4.918, 6.311, -14.444], [-12.03, 6.431, -13.66], [-4.192, 8.789, -13.472], [-4.145, 1.46, -13.553], [-5.548, 3.905, -13.116], [-2.598, 6.489, -12.967], [0.842, 5.207, -12.691], [-1.57, 4.1, -12.735], [1.153, 2.738, -12.404], [-9.335, 7.845, -12.277], [-8.831, 5.201, -12.292], [-7.055, 10.333, -12.286], [-6.591, 7.618, -12.169], [-1.037, 1.21, -11.996], [3.195, 4.662, -11.936], [-1.195, 7.767, -11.438], [-4.688, 6.142, -11.689], [0.948, 6.704, -10.752], [-8.784, 4.53, -9.917], [-2.234, 3.094, -9.94], [-6.418, 8.771, -9.716], [0.005, 4.645, -9.596], [-8.509, 10.546, -9.698], [2.122, 3.061, -9.773], [-4.307, 4.758, -9.642], [-6.514, 3.287, -9.563], [-8.722, 5.985, -7.664], [-2.133, 1.606, -7.629], [-8.644, 12.218, -7.618], [-10.794, 7.626, -7.597], [-2.115, 7.701, -7.534], [0.044, 6.175, -7.491], [-6.539, 7.498, -7.454], [-4.264, 6.209, -7.452], [-6.478, 9.162, -5.399], [-8.638, 4.581, -5.399], [-6.478, 3.054, -5.399], [-4.319, 4.581, -5.399], [-10.797, 9.162, -5.399], [-8.638, 10.689, -5.399], [-2.16, 3.054, -5.399], [0.0, 4.581, -5.399], [-8.638, 6.108, -3.239], [-6.478, 7.635, -3.239], [-4.319, 6.108, -3.239], [-2.16, 7.635, -3.239], [-12.957, 6.108, -3.239], [-10.797, 7.635, -3.239], [0.0, 6.108, -3.239], [-2.16, 1.527, -3.239], [-6.478, 9.162, -1.08], [-8.638, 4.581, -1.08], [-6.478, 3.054, -1.08], [-4.319, 4.581, -1.08], [2.16, 3.054, -1.08], [-8.638, 10.689, -1.08], [-2.16, 3.054, -1.08], [0.0, 4.581, -1.08], [-8.638, 6.108, 1.08], [-6.478, 7.635, 1.08], [-4.319, 6.108, 1.08], [-2.16, 7.635, 1.08], [-12.957, 6.108, 1.08], [-10.797, 7.635, 1.08], [0.0, 6.108, 1.08], [-2.16, 1.527, 1.08], [-6.478, 9.162, 3.239], [-8.638, 4.581, 3.239], [-6.478, 3.054, 3.239], [-4.319, 4.581, 3.239], [-10.797, 9.162, 3.239], [-8.638, 10.689, 3.239], [-2.16, 3.054, 3.239], [0.0, 4.581, 3.239], [-8.638, 6.108, 5.399], [-6.478, 7.635, 5.399], [-4.319, 6.108, 5.399], [-2.16, 7.635, 5.399], [-12.957, 6.108, 5.399], [-10.797, 7.635, 5.399], [0.0, 6.108, 5.399], [-2.16, 1.527, 5.399], [-6.534, 9.231, 7.479], [-8.649, 4.537, 7.478], [-2.252, 3.114, 7.503], [0.005, 4.468, 7.478], [-2.12, 9.187, 7.52], [-8.682, 10.733, 7.597], [-10.79, 9.095, 7.632], [-4.355, 4.687, 7.653], [-8.692, 6.076, 9.586], [-6.55, 7.64, 9.572], [-2.064, 7.519, 9.544], [-2.355, 1.43, 9.583], [0.026, 0.18, 9.678], [-0.083, 5.682, 9.792], [-4.322, 6.224, 9.946], [-10.728, 7.79, 10.01], [-2.999, 3.844, 10.285], [-5.162, 2.729, 11.439], [-7.916, 4.378, 11.559], [1.088, 4.104, 11.835], [-1.156, 2.706, 11.955], [-7.147, 8.673, 11.892], [3.372, 5.231, 11.994], [-1.438, 5.414, 12.139], [1.164, 6.919, 12.074], [-5.596, 5.519, 12.187], [-11.854, 7.359, 12.215], [-9.577, 6.043, 12.897], [-9.642, 8.83, 12.893], [-3.51, 6.127, 13.244], [-3.382, 3.438, 13.35], [-5.041, 9.415, 13.333], [-7.721, 10.809, 13.43], [-6.57, 3.418, 13.564], [0.469, 5.456, 13.929], [-1.03, 0.851, 14.028], [-6.229, 7.138, 14.424], [0.945, 3.07, 14.676], [-1.832, 5.366, 14.961], [-0.599, 8.133, 15.073], [-4.883, 4.98, 15.138], [-3.477, 7.698, 15.138], [-8.818, 7.222, 15.214], [-9.465, 9.69, 15.256], [-11.524, 6.496, 15.329], [-1.591, 2.907, 15.277], [-8.162, 4.454, 15.485], [-6.784, 9.448, 15.627], [1.867, 5.36, 16.03], [-3.357, 3.432, 16.972], [-6.83, 6.183, 17.054], [-0.47, 1.423, 16.949], [-10.595, 8.415, 17.053], [-6.28, 3.355, 17.108], [-8.459, 10.961, 17.13], [-0.498, 4.163, 17.088], [-1.247, 6.791, 17.234], [-9.872, 5.496, 17.194], [-4.76, 8.841, 17.343], [-4.007, 6.217, 17.338], [1.353, 7.091, 17.744], [-7.442, 8.503, 17.86], [-1.793, 2.588, 19.19], [0.262, 5.599, 19.278], [-2.437, 5.16, 19.203], [-5.227, 4.772, 19.208], [-0.275, 8.316, 19.25], [-2.99, 7.869, 19.249], [-5.826, 7.376, 19.385], [-8.704, 6.91, 19.178], [-7.925, 4.379, 19.192], [-6.414, 10.1, 19.291], [-9.282, 9.522, 19.256], [0.894, 3.038, 19.153], [-11.555, 6.562, 19.062], [3.04, 6.005, 19.195], [-3.505, 3.69, 21.274], [-1.372, 6.736, 21.25], [-4.101, 6.298, 21.228], [-6.927, 5.822, 21.31], [-6.245, 3.258, 21.3], [-4.685, 8.973, 21.265], [-7.555, 8.454, 21.264], [-10.394, 7.967, 21.155], [-9.665, 5.433, 21.279], [-8.147, 11.105, 21.214], [1.951, 4.489, 21.184], [-0.796, 4.09, 21.244], [-0.158, 1.497, 21.181], [1.382, 7.178, 21.238], [-5.112, 4.811, 23.26], [-3.048, 7.828, 23.26], [-5.758, 7.426, 23.233], [-8.57, 6.931, 23.313], [-8.023, 4.331, 23.364], [-6.445, 9.981, 23.316], [-9.374, 9.458, 23.139], [0.897, 3.001, 23.244], [-11.374, 6.54, 23.234], [3.009, 6.07, 23.107], [0.317, 5.598, 23.267], [-2.356, 5.227, 23.3], [-1.824, 2.575, 23.278], [-0.272, 8.219, 23.286]]}}, {"contact_face": "(100)", "contact_strains_percent": [-1.2, -6.8], "area_angstrom2": 105.5, "formula": "As57In57Pd103", "electron_barrier_eV": -0.4, "hole_barrier_eV": 0.64, "interface_energy_J_per_m2": -1.36, "rough_electron_barriers_at_the_semiconductors_upper_and_lower_faces_from_the_field_in_its_middle_eV": [-0.46, -0.33], "depth_of_the_deepest_atom_whose_bonding_differs_from_the_bulks_angstrom": 4.3, "k_mesh": [4, 2, 1], "largest_force_eV_per_angstrom": 0.078, "relaxation_settled": true, "thickest_mixed_layer_angstrom": 7.4, "contact_atoms": 103, "contact_atoms_over_3.6_angstrom_from_the_semiconductors": 22, "structure_from_the_learned_potential": {"lattice_angstrom": [[-8.638, 0.0, 0.0], [-4.319, -12.216, 0.0], [-4.383, -5.693, 42.3]], "species": ["As", "As", "As", "In", "Pd", "Pd", "In", "Pd", "Pd", "Pd", "Pd", "Pd", "Pd", "Pd", "Pd", "In", "Pd", "As", "Pd", "Pd", "Pd", "Pd", "Pd", "Pd", "In", "In", "Pd", "As", "Pd", "Pd", "Pd", "As", "Pd", "Pd", "In", "In", "Pd", "In", "Pd", "Pd", "Pd", "As", "As", "In", "As", "In", "Pd", "In", "In", "As", "As", "As", "In", "As", "As", "As", "As", "As", "In", "In", "In", "In", "In", "As", "In", "As", "In", "As", "In", "As", "In", "As", "In", "As", "In", "As", "In", "As", "In", "As", "In", "As", "In", "As", "In", "As", "In", "As", "In", "As", "In", "As", "In", "As", "In", "As", "In", "As", "In", "As", "In", "As", "In", "As", "In", "As", "In", "As", "In", "As", "In", "As", "In", "In", "As", "As", "As", "In", "In", "As", "In", "As", "In", "As", "In", "As", "Pd", "Pd", "Pd", "Pd", "In", "As", "Pd", "In", "Pd", "As", "In", "Pd", "Pd", "In", "Pd", "In", "Pd", "Pd", "Pd", "Pd", "Pd", "Pd", "In", "As", "As", "Pd", "Pd", "As", "As", "As", "Pd", "Pd", "Pd", "Pd", "Pd", "In", "In", "Pd", "Pd", "Pd", "Pd", "Pd", "Pd", "Pd", "Pd", "As", "Pd", "Pd", "Pd", "Pd", "Pd", "Pd", "Pd", "Pd", "Pd", "Pd", "Pd", "Pd", "Pd", "Pd", "Pd", "Pd", "Pd", "Pd", "Pd", "Pd", "Pd", "Pd", "Pd", "Pd", "Pd", "Pd", "Pd", "Pd", "Pd", "Pd", "Pd", "Pd", "Pd", "Pd", "Pd", "Pd", "Pd", "Pd", "Pd", "Pd", "Pd", "Pd", "Pd", "Pd", "Pd"], "cartesian_positions_angstrom": [[-5.629, -10.942, -17.4], [-3.649, -8.017, -17.217], [-8.864, -9.392, -17.361], [-6.621, -0.847, -16.998], [-5.638, -3.328, -16.854], [-2.337, -4.654, -16.956], [-3.09, -2.171, -16.962], [-7.462, -5.94, -16.866], [-8.55, -3.448, -16.96], [-9.932, -7.141, -17.084], [-4.711, -5.905, -16.889], [-6.184, -8.459, -16.95], [-8.568, -11.788, -16.345], [-11.212, -10.218, -16.608], [-0.666, -0.78, -16.161], [-9.479, -5.496, -14.923], [-6.601, -10.323, -14.909], [-6.126, -4.952, -15.046], [-8.223, -7.992, -15.139], [-4.506, -1.964, -14.574], [-10.979, -12.189, -14.54], [-7.378, -2.626, -14.723], [-11.211, -7.919, -14.82], [-5.326, -7.468, -14.435], [-4.064, -10.072, -14.193], [-9.464, -10.112, -14.23], [-3.638, -5.133, -14.381], [-2.57, -0.455, -14.481], [-1.676, -2.921, -14.442], [-7.475, -6.083, -13.127], [-0.366, -0.535, -13.287], [-7.014, -8.531, -13.066], [-5.781, -3.876, -12.803], [-10.282, -5.026, -12.188], [-5.948, -1.195, -12.268], [-3.473, -7.142, -12.387], [-6.16, -10.597, -12.082], [-8.409, -3.083, -12.266], [-10.994, -10.753, -12.022], [-9.506, -8.061, -12.265], [-2.968, -1.047, -12.119], [-3.408, -3.423, -12.66], [-8.552, -6.059, -10.857], [-8.554, -11.102, -11.036], [-4.352, -11.84, -11.045], [-5.92, -5.353, -10.644], [-6.484, -2.795, -10.092], [-10.977, -9.269, -9.828], [-6.353, -9.311, -9.734], [-4.447, -7.475, -9.755], [-4.287, -1.565, -9.818], [-8.543, -1.591, -9.559], [-2.112, -3.186, -9.864], [-8.694, -7.949, -9.374], [-6.495, -4.335, -7.832], [-2.154, -4.576, -7.594], [-10.79, -10.68, -7.566], [-6.446, -10.719, -7.519], [-8.556, -5.988, -7.451], [-8.62, -12.242, -7.582], [-8.6, 0.034, -7.446], [-4.398, -5.962, -7.452], [-6.478, -3.054, -5.399], [-8.638, -7.635, -5.399], [-2.16, -3.054, -5.399], [-4.319, -7.635, -5.399], [-6.478, -9.162, -5.399], [-4.319, -1.527, -5.399], [-10.797, -9.162, -5.399], [-8.638, -1.527, -5.399], [-4.319, 0.0, -3.239], [-6.478, -4.581, -3.239], [0.0, 0.0, -3.239], [-2.16, -4.581, -3.239], [-4.319, -6.108, -3.239], [-6.478, -10.689, -3.239], [-8.638, -6.108, -3.239], [-10.797, -10.689, -3.239], [-6.478, -9.162, -1.08], [-4.319, -1.527, -1.08], [-10.797, -9.162, -1.08], [-8.638, -1.527, -1.08], [-2.16, -3.054, -1.08], [-4.319, -7.635, -1.08], [-6.478, -3.054, -1.08], [-8.638, -7.635, -1.08], [-4.319, -6.108, 1.08], [-6.478, -10.689, 1.08], [-8.638, -6.108, 1.08], [-10.797, -10.689, 1.08], [-8.638, 0.0, 1.08], [-2.16, -4.581, 1.08], [-4.319, 0.0, 1.08], [-6.478, -4.581, 1.08], [-2.16, -3.054, 3.239], [-4.319, -7.635, 3.239], [-6.478, -3.054, 3.239], [-8.638, -7.635, 3.239], [-10.797, -9.162, 3.239], [-8.638, -1.527, 3.239], [-6.478, -9.162, 3.239], [-4.319, -1.527, 3.239], [-8.638, 0.0, 5.399], [-2.16, -4.581, 5.399], [-4.319, 0.0, 5.399], [-6.478, -4.581, 5.399], [-8.638, -6.108, 5.399], [-10.797, -10.689, 5.399], [-4.319, -6.108, 5.399], [-6.478, -10.689, 5.399], [-10.81, -9.117, 7.482], [-8.554, -1.592, 7.52], [-6.522, -9.148, 7.507], [-2.134, -3.043, 7.541], [-4.295, -1.546, 7.543], [-4.368, -7.646, 7.566], [-8.672, -7.606, 7.614], [-6.399, -3.173, 7.684], [-12.801, -11.956, 9.355], [-2.631, -4.662, 9.589], [-4.048, 0.019, 9.617], [-10.535, -10.631, 9.7], [-9.017, -6.261, 9.889], [-6.25, -10.303, 9.925], [-4.527, -6.72, 10.022], [-7.128, -4.413, 10.065], [-9.279, -2.938, 10.255], [-3.467, -2.614, 10.854], [-1.797, -0.34, 11.175], [-4.762, -9.07, 11.596], [-10.61, -8.807, 11.747], [-8.199, -1.329, 11.794], [-6.231, -5.96, 11.958], [-7.337, -8.543, 12.009], [-11.068, -11.553, 12.152], [-5.105, -3.75, 12.331], [-1.921, -4.317, 12.325], [-3.425, -6.684, 12.48], [-9.151, -6.664, 12.557], [-4.156, -0.543, 12.532], [-7.651, -3.601, 12.623], [-5.104, -11.16, 13.365], [-9.02, -10.167, 13.513], [-1.242, -1.84, 13.554], [-5.469, -7.87, 14.138], [-11.753, -9.62, 14.265], [-5.484, -2.226, 14.248], [-4.161, -4.775, 14.413], [-7.292, -5.88, 14.548], [-10.547, -11.884, 14.579], [-3.064, -7.113, 14.835], [-9.788, -4.705, 14.84], [-7.192, -11.965, 14.783], [-7.226, -9.405, 14.959], [-8.026, -2.818, 15.012], [-3.124, -2.458, 15.076], [-9.372, -7.918, 15.199], [-9.344, -10.856, 16.504], [-7.044, -1.065, 16.455], [-4.257, -8.384, 16.639], [-6.187, -3.625, 16.541], [-12.468, -10.949, 16.705], [-5.11, -5.918, 16.985], [-7.091, -7.802, 16.836], [-10.845, -6.306, 16.993], [-1.406, -0.67, 16.882], [-3.2, -3.842, 17.004], [-4.214, -1.266, 16.843], [-8.183, -5.471, 17.066], [-6.494, -10.366, 17.019], [-9.166, -3.082, 17.081], [-9.981, -8.588, 17.553], [-8.318, -1.327, 18.98], [-5.789, -0.52, 18.894], [-7.53, -12.003, 18.942], [-4.963, -11.139, 19.113], [-9.989, -4.628, 19.156], [-7.403, -3.772, 19.099], [-4.883, -2.968, 19.001], [-2.28, -2.202, 19.045], [-3.13, -7.82, 19.148], [-9.087, -7.032, 19.17], [-6.544, -6.205, 19.216], [-3.908, -5.368, 19.255], [-10.989, -10.318, 18.917], [-8.258, -9.518, 18.982], [-5.677, -8.633, 19.076], [-6.551, -2.094, 21.057], [-3.97, -1.358, 21.048], [-1.404, -0.555, 21.127], [-11.796, -11.892, 21.052], [-8.261, -5.422, 21.282], [-5.666, -4.532, 21.23], [-3.043, -3.786, 21.228], [-9.096, -2.969, 21.139], [-10.055, -8.717, 21.159], [-7.469, -7.892, 21.22], [-4.887, -6.999, 21.254], [-10.858, -6.24, 21.289], [-9.208, -11.149, 21.009], [-6.657, -10.346, 21.132], [-4.064, -9.476, 21.121], [-4.707, -2.873, 23.242], [-2.113, -2.242, 23.191], [-8.216, -1.206, 23.202], [-5.701, -0.466, 23.074], [-6.611, -6.169, 23.456], [-3.95, -5.385, 23.438], [-9.902, -4.682, 23.403], [-7.356, -3.671, 23.241], [-8.404, -9.65, 23.236], [-5.856, -8.647, 23.222], [-3.214, -7.904, 23.193], [-9.18, -7.171, 23.344], [-7.43, -12.04, 23.198], [-4.904, -11.039, 23.23], [-10.984, -10.319, 23.192]]}, "structure_relaxed_in_r2scan": {"lattice_angstrom": [[-8.638, 0.0, 0.0], [-4.319, -12.216, 0.0], [-4.376, -5.728, 42.389]], "species": ["As", "As", "As", "In", "Pd", "Pd", "In", "Pd", "Pd", "Pd", "Pd", "Pd", "Pd", "Pd", "Pd", "In", "Pd", "As", "Pd", "Pd", "Pd", "Pd", "Pd", "Pd", "In", "In", "Pd", "As", "Pd", "Pd", "Pd", "As", "Pd", "Pd", "In", "In", "Pd", "In", "Pd", "Pd", "Pd", "As", "As", "In", "As", "In", "Pd", "In", "In", "As", "As", "As", "In", "As", "As", "As", "As", "As", "In", "In", "In", "In", "In", "As", "In", "As", "In", "As", "In", "As", "In", "As", "In", "As", "In", "As", "In", "As", "In", "As", "In", "As", "In", "As", "In", "As", "In", "As", "In", "As", "In", "As", "In", "As", "In", "As", "In", "As", "In", "As", "In", "As", "In", "As", "In", "As", "In", "As", "In", "As", "In", "As", "In", "In", "As", "As", "As", "In", "In", "As", "In", "As", "In", "As", "In", "As", "Pd", "Pd", "Pd", "Pd", "In", "As", "Pd", "In", "Pd", "As", "In", "Pd", "Pd", "In", "Pd", "In", "Pd", "Pd", "Pd", "Pd", "Pd", "Pd", "In", "As", "As", "Pd", "Pd", "As", "As", "As", "Pd", "Pd", "Pd", "Pd", "Pd", "In", "In", "Pd", "Pd", "Pd", "Pd", "Pd", "Pd", "Pd", "Pd", "As", "Pd", "Pd", "Pd", "Pd", "Pd", "Pd", "Pd", "Pd", "Pd", "Pd", "Pd", "Pd", "Pd", "Pd", "Pd", "Pd", "Pd", "Pd", "Pd", "Pd", "Pd", "Pd", "Pd", "Pd", "Pd", "Pd", "Pd", "Pd", "Pd", "Pd", "Pd", "Pd", "Pd", "Pd", "Pd", "Pd", "Pd", "Pd", "Pd", "Pd", "Pd", "Pd", "Pd", "Pd", "Pd"], "cartesian_positions_angstrom": [[-5.655, -10.929, -17.496], [-3.64, -8.006, -17.291], [-8.866, -9.367, -17.436], [-6.662, -0.854, -17.018], [-5.623, -3.301, -16.89], [-2.333, -4.62, -16.968], [-3.076, -2.14, -17.014], [-7.473, -5.912, -16.887], [-8.566, -3.405, -16.967], [-9.938, -7.086, -17.149], [-4.711, -5.894, -16.926], [-6.163, -8.435, -17.021], [-8.615, -11.799, -16.384], [-11.243, -10.248, -16.643], [-0.684, -0.707, -16.159], [-9.523, -5.56, -14.906], [-6.556, -10.35, -14.997], [-6.128, -4.929, -15.09], [-8.236, -8.05, -15.268], [-4.526, -1.976, -14.597], [-11.009, -12.22, -14.518], [-7.383, -2.636, -14.733], [-11.267, -7.935, -14.926], [-5.331, -7.492, -14.469], [-4.065, -10.089, -14.208], [-9.498, -10.125, -14.277], [-3.631, -5.132, -14.4], [-2.605, -0.453, -14.504], [-1.646, -2.947, -14.486], [-7.414, -6.064, -13.223], [-0.408, -0.574, -13.295], [-7.081, -8.558, -13.15], [-5.757, -3.87, -12.824], [-10.314, -4.985, -12.051], [-5.951, -1.187, -12.243], [-3.521, -7.118, -12.451], [-6.164, -10.528, -12.061], [-8.39, -3.136, -12.294], [-10.993, -10.718, -12.035], [-9.57, -7.836, -12.632], [-3.024, -0.997, -12.122], [-3.382, -3.388, -12.682], [-8.557, -6.249, -10.917], [-8.563, -11.057, -11.016], [-4.373, -11.838, -11.086], [-5.997, -5.341, -10.658], [-6.494, -2.77, -10.082], [-10.944, -9.292, -9.798], [-6.3, -9.284, -9.709], [-4.395, -7.435, -9.786], [-4.25, -1.566, -9.817], [-8.585, -1.559, -9.594], [-2.113, -3.226, -9.87], [-8.656, -7.989, -9.269], [-6.467, -4.337, -7.799], [-2.115, -4.585, -7.564], [-10.777, -10.695, -7.535], [-6.424, -10.723, -7.499], [-8.518, -5.999, -7.456], [-8.595, -12.25, -7.607], [-8.583, 0.015, -7.463], [-4.371, -5.968, -7.467], [-6.478, -3.054, -5.399], [-8.638, -7.635, -5.399], [-2.16, -3.054, -5.399], [-4.319, -7.635, -5.399], [-6.478, -9.162, -5.399], [-4.319, -1.527, -5.399], [-10.797, -9.162, -5.399], [-8.638, -1.527, -5.399], [-4.319, 0.0, -3.239], [-6.478, -4.581, -3.239], [0.0, 0.0, -3.239], [-2.16, -4.581, -3.239], [-4.319, -6.108, -3.239], [-6.478, -10.689, -3.239], [-8.638, -6.108, -3.239], [-10.797, -10.689, -3.239], [-6.478, -9.162, -1.08], [-4.319, -1.527, -1.08], [-10.797, -9.162, -1.08], [-8.638, -1.527, -1.08], [-2.16, -3.054, -1.08], [-4.319, -7.635, -1.08], [-6.478, -3.054, -1.08], [-8.638, -7.635, -1.08], [-4.319, -6.108, 1.08], [-6.478, -10.689, 1.08], [-8.638, -6.108, 1.08], [-10.797, -10.689, 1.08], [-8.638, 0.0, 1.08], [-2.16, -4.581, 1.08], [-4.319, 0.0, 1.08], [-6.478, -4.581, 1.08], [-2.16, -3.054, 3.239], [-4.319, -7.635, 3.239], [-6.478, -3.054, 3.239], [-8.638, -7.635, 3.239], [-10.797, -9.162, 3.239], [-8.638, -1.527, 3.239], [-6.478, -9.162, 3.239], [-4.319, -1.527, 3.239], [-8.638, 0.0, 5.399], [-2.16, -4.581, 5.399], [-4.319, 0.0, 5.399], [-6.478, -4.581, 5.399], [-8.638, -6.108, 5.399], [-10.797, -10.689, 5.399], [-4.319, -6.108, 5.399], [-6.478, -10.689, 5.399], [-10.797, -9.123, 7.513], [-8.532, -1.575, 7.494], [-6.509, -9.152, 7.522], [-2.116, -3.016, 7.531], [-4.294, -1.548, 7.522], [-4.355, -7.64, 7.549], [-8.655, -7.606, 7.591], [-6.395, -3.186, 7.719], [-12.793, -11.982, 9.394], [-2.586, -4.655, 9.53], [-4.012, 0.024, 9.604], [-10.508, -10.662, 9.714], [-9.007, -6.313, 9.913], [-6.205, -10.308, 9.918], [-4.494, -6.682, 10.015], [-7.19, -4.39, 10.061], [-9.303, -2.912, 10.273], [-3.475, -2.645, 10.849], [-1.853, -0.349, 11.187], [-4.802, -9.004, 11.626], [-10.646, -8.806, 11.766], [-8.192, -1.302, 11.798], [-6.27, -5.968, 11.928], [-7.362, -8.534, 12.033], [-11.021, -11.572, 12.193], [-5.106, -3.758, 12.349], [-1.902, -4.338, 12.287], [-3.477, -6.636, 12.493], [-9.193, -6.686, 12.573], [-4.187, -0.579, 12.528], [-7.626, -3.594, 12.613], [-5.091, -11.142, 13.353], [-9.015, -10.163, 13.516], [-1.245, -1.854, 13.538], [-5.476, -7.824, 14.197], [-11.758, -9.6, 14.267], [-5.505, -2.215, 14.265], [-4.201, -4.769, 14.462], [-7.323, -5.864, 14.532], [-10.513, -11.851, 14.633], [-3.035, -7.06, 14.831], [-9.838, -4.71, 14.812], [-7.184, -11.974, 14.761], [-7.219, -9.403, 14.959], [-8.036, -2.834, 14.994], [-3.119, -2.425, 15.066], [-9.376, -7.931, 15.216], [-9.308, -10.85, 16.582], [-7.061, -1.072, 16.446], [-4.214, -8.388, 16.649], [-6.188, -3.639, 16.536], [-12.49, -10.966, 16.688], [-5.107, -5.93, 16.991], [-7.076, -7.809, 16.833], [-10.84, -6.302, 17.004], [-1.434, -0.686, 16.89], [-3.214, -3.835, 16.994], [-4.227, -1.273, 16.843], [-8.187, -5.485, 17.054], [-6.472, -10.361, 17.002], [-9.172, -3.091, 17.067], [-9.974, -8.582, 17.587], [-8.312, -1.349, 18.975], [-5.795, -0.515, 18.892], [-7.53, -12.009, 18.951], [-4.959, -11.162, 19.108], [-10.006, -4.623, 19.157], [-7.417, -3.797, 19.102], [-4.906, -2.96, 18.994], [-2.284, -2.204, 19.061], [-3.138, -7.808, 19.174], [-9.091, -7.019, 19.198], [-6.539, -6.225, 19.214], [-3.923, -5.352, 19.26], [-10.998, -10.319, 18.926], [-8.246, -9.519, 18.995], [-5.668, -8.651, 19.076], [-6.558, -2.096, 21.071], [-3.972, -1.362, 21.072], [-1.394, -0.549, 21.14], [-11.788, -11.899, 21.073], [-8.283, -5.432, 21.307], [-5.68, -4.546, 21.226], [-3.054, -3.795, 21.252], [-9.109, -2.972, 21.158], [-10.055, -8.72, 21.19], [-7.468, -7.893, 21.231], [-4.876, -7.014, 21.274], [-10.866, -6.238, 21.315], [-9.207, -11.148, 21.035], [-6.651, -10.346, 21.139], [-4.054, -9.488, 21.136], [-4.724, -2.888, 23.239], [-2.13, -2.22, 23.203], [-8.208, -1.213, 23.23], [-5.696, -0.473, 23.103], [-6.607, -6.2, 23.444], [-3.935, -5.408, 23.474], [-9.916, -4.68, 23.444], [-7.362, -3.686, 23.241], [-8.396, -9.629, 23.269], [-5.845, -8.679, 23.256], [-3.222, -7.936, 23.234], [-9.202, -7.173, 23.4], [-7.428, -11.998, 23.224], [-4.885, -11.049, 23.261], [-10.963, -10.328, 23.261]]}}], "notes_on_the_results": {"notes": ["at electron barriers under 0.11 eV the Fermi level is inside r²SCAN's own conduction band, whose electrons may hold the barrier up", "in all of its cells the two crystals have mixed, so the interface isn't abrupt: the barrier there is that of the mixed layer found, and not of the contact's own crystal and face, and the interface energy includes the heat of that reaction, as far as this thin cell and short search let it go", "in cell 2 the thin contact has sheared, changed its structure or lost its order, as most atoms in its middle have left its crystal's sites, and the interface energy includes what that gained"]}, "run_times": ["structure search with the learned potential PET-MAD, 8 runs (149 to 217 atoms): 749 to 1,352 s each on 16 vCPUs (AMD EPYC, Intel Xeon).", "r²SCAN relaxation in our DFT code, 3 runs (201 to 217 atoms): 239 to 567 s each on 60 vCPUs (AMD EPYC).", "r²SCAN single point in our DFT code (201 atoms): 568 s on 60 vCPUs (AMD EPYC).", "r²SCAN relaxation in our DFT code (152 atoms): 277 s on 16 vCPUs (AMD EPYC).", "r²SCAN single point in our DFT code, 3 runs (152 to 217 atoms): 242 to 307 s each on 60 vCPUs (AMD EPYC)."]}